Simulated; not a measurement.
{"formula": "Sr2CaBN3", "space_group": "P4/mmm", "property": "vacancy", "of": {"defect": "B vacancy", "charge": 0}, "method": {"name": "r²SCAN supercell, relaxed in a fixed cell", "program": "dft", "known_error": "In 25 pure metals the vacancy's energy was 0.3 eV from the measured one on average and up to 1.1 eV off, and five vacancies other than O's in compounds with a gap were 0.2 to 1.1 eV too low; no alloy or metallic compound was checked, and of magnetic compounds only two oxides, whose O vacancies were 0.3 and 0.9 eV too high."}, "notes": ["It is in a supercell of 70 atoms that repeats every 11.8 Å.", "In the compound the chemical potential of B is at most its element's, and wherever it is lower, the vacancy costs less by as much.", "Only the neutral defect was calculated, though in a crystal with a gap a charged one may cost less.", "The remaining notes are on the crystal's structure and ground state.", "The gap in r²SCAN is typically 20 to 30% too narrow, by our tests."], "caution": "Some of these results are doubtful; see the notes after them.", "values": {"formation_energy_with_its_atom_put_in_its_element_eV": 5.0, "the_same_with_no_atom_moved_eV": 7.42, "element_as": "α-rhombohedral B (space group R-3m)", "change_of_net_moment_muB": 1.0}, "structure": {"cell": {"a": 3.716, "c": 8.379}, "sites": [["Sr", "2g", 0, 0, 0.2849], ["Ca", "1c", 0.5, 0.5, 0], ["B", "1d", 0.5, 0.5, 0.5], ["N", "1a", 0, 0, 0], ["N", "2h", 0.5, 0.5, 0.3392]], "relaxed_in": "r²SCAN", "starting_structure": "a calculated one, made by putting other elements into a structure from the Materials Project or the Crystallography Open Database and relaxing it with the learned potential PET-OMat"}, "ground_state": {"method": "r²SCAN", "program": "dft", "energy_above_hull_meV_per_atom": 18, "magnetic_order": "none"}, "notes_on_the_results": {"notes": ["In the unrelaxed cell, electrons or holes crowd the bands, for which our own rough estimate has taken 0.24 eV off. Without such corrections, relaxing gains 2.66 eV.", "Relaxing moves the nearest atoms: 2 N by 0.69 Å inwards. The distances that shorten by 0.4 Å or more, to under 3.6 Å, are 1 N–N from 2.70 to 1.32 Å, 2 N–Sr from 4.10 to 2.98 Å, 4 N–Sr from 4.10 to 3.45 Å and 4 B–N from 3.95 to 3.44 Å.", "The crystal's gap in r²SCAN is 1.24 eV, and the vacancy leaves 1.0 electrons in it, about 0.4 eV above the valence band. Further filled levels lie up to about 0.2 eV above the valence band.", "A learned potential (PET-OMat) gave DFT its first guess. It also pushed the atoms around this vacancy to look for other minima, and the lowest that it reached in that way led DFT to the form that counts. Such a search can miss a still lower one. A further starting structure for DFT had a new bond between two of the vacancy's anions. That gave no clearly lower form. Also relaxed: the same site from the undistorted crystal, 0.67 eV higher (its largest move is N's 0.65 Å, its shortest new contact is N–N at 1.39 Å and its highest filled level lies about 1.4 eV above the valence band)."]}, "run_times": {"this_property": ["The learned potential PET-OMat, relaxations of a supercell with a vacancy (69 atoms, 1 defect position): 60 s on 16 vCPUs (Intel Xeon).", "r²SCAN relaxation in a fixed cell, 7 runs (2×2×2 k-mesh): from 23 s (69 atoms, 8 steps) to 53 s (69 atoms, spin-polarised, 6 steps) on 16 vCPUs (AMD EPYC), summing to 4.1 min.", "r²SCAN single point, 8 runs (69 atoms, spin-polarised): from 15 s (2×2×2 k-mesh) to 56 s (16 k-points) on 16 vCPUs (AMD EPYC), summing to 3.9 min.", "r²SCAN single point, 2 runs (7 atoms): 5 s (80 k-points) and 6 s (160 k-points) on 4 vCPUs (AMD EPYC).", "Together these used 2.4 vCPU-hours.", "Its runs, timed or not, include those on the perfect crystal, but not any shared ones behind its element's energy."]}}